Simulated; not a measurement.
{"formula": "Ba2Ag2AsP", "space_group": "P-6m2", "property": "electronic permittivity and Born charges", "method": {"name": "HSE06 perturbation theory, with the ions held, on the structure from r²SCAN+rVV10", "program": "dft", "known_error": "In our tests of HSE06 on 19 crystals without moments, the electronic permittivity was typically 2% from the measured one, and at worst 35% too low."}, "notes": ["The indices and the reflectance, at normal incidence, hold well below the gap and above the vibrations, and the polarisability is by Clausius and Mossotti's relation. A single permittivity is a mean over directions, and the single index and the reflectance follow from the mean electronic permittivity. The principal indices are listed lowest first, and the birefringence is their spread.", "Tensors have x along a and y in the plane of a and b, and a Born tensor is that of the atom at its site's listed position, with a row for each direction of the field. An element's sites are numbered in the structure's order.", "The structure's stability wasn't tested in HSE06."], "caution": "Some of these results are doubtful; see the notes after them.", "structure": {"cell": {"a": 4.548, "c": 8.881}, "sites": [["Ba", "2g", 0, 0, 0.2468], ["Ag", "1c", "1/3", "2/3", 0], ["Ag", "1f", "2/3", "1/3", 0.5], ["As", "1d", "1/3", "2/3", 0.5], ["P", "1e", "2/3", "1/3", 0]], "relaxed_in": "r²SCAN+rVV10", "starting_structure": "a calculated one from the Open Quantum Materials Database"}, "values": {"electronic_permittivity": 10.4, "refractive_index": 3.22, "principal_refractive_indices": [2.782, 3.418, 3.418], "birefringence": 0.635, "reflectance_below_the_gap": 0.277, "electronic_polarisability_Å3_per_formula_unit": 28.8, "electronic_permittivity_tensor": [[11.7, 0, 0], [0, 11.7, 0], [0, 0, 7.74]], "born_charges_e": [{"site": "Ba", "mean": 2.67, "tensor": [[2.44, 0, 0], [0, 2.44, 0], [0, 0, 3.14]]}, {"site": "Ag1", "mean": 0.65, "tensor": [[1.08, 0, 0], [0, 1.08, 0], [0, 0, -0.22]]}, {"site": "Ag2", "mean": 0.6, "tensor": [[1.05, 0, 0], [0, 1.05, 0], [0, 0, -0.31]]}, {"site": "As", "mean": -3.21, "tensor": [[-3.42, 0, 0], [0, -3.42, 0], [0, 0, -2.79]]}, {"site": "P", "mean": -3.38, "tensor": [[-3.59, 0, 0], [0, -3.59, 0], [0, 0, -2.95]]}]}, "ground_state": {"method": "r²SCAN+rVV10", "program": "dft", "energy_above_hull_meV_per_atom": 4, "magnetic_order": "none"}, "notes_on_the_results": {"notes": ["Where the gap without exact exchange is narrow or closed, as it is here, HSE06's electronic permittivity can be far off.", "The remaining notes are on the crystal's structure and ground state.", "In r²SCAN+rVV10, a gap as narrow as this crystal's is often half the real one, or less."]}, "run_times": {"this_property": ["HSE06 single point (6 atoms, 75 k-points): 12 s on 16 vCPUs (AMD EPYC).", "HSE06 DFPT permittivity and Born charges with their ground state (6 atoms, 75 k-points, 1,944-point k-mesh for the field's response in a reduced basis, 5,408-point k-mesh for the sum of the electric susceptibility, 18-point k-mesh for the exact exchange in that response): 8.4 min on 32 vCPUs (AMD EPYC).", "Together these used 4.5 vCPU-hours."]}}